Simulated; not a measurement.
{"formula": "MgZnPo2", "space_group": "I-42d", "property": "effective masses", "method": {"name": "r²SCAN+rVV10 without spin–orbit coupling or phonons, as the bare bands' conductivity masses, averaged over each edge's carriers at 300 K", "program": "The DFT code and BoltzTraP2 26.3.1", "known_error": "In our tests on two lead chalcogenides, of whose gaps spin–orbit coupling takes much, masses without it were about four times the measured ones or more."}, "notes": ["A carrier's mass is the harmonic mean over directions.", "The distance to the next band is the least at one k-point, among the states within 0.1 eV of the edge.", "The remaining notes are on the crystal's structure and ground state.", "Nearly all the compounds of Po from which the hull is built are copies of like elements' compounds, so a missing competing phase is likelier than usual.", "The ground state's two gaps alone don't show whether spin–orbit coupling has inverted the bands.", "Without spin–orbit coupling, the gap in r²SCAN+rVV10 of a compound of Pb, Bi or Po can be far wider than the real one, as it is in PbTe and Bi₂Te₃.", "With spin–orbit coupling a gap in r²SCAN+rVV10 is usually too narrow, unless the bands are inverted, so it needn't be nearer the real one than the gap without."], "caution": "Some of these results are doubtful; see the notes after them.", "values": {"electron_mass_mₑ": 0.072, "electron_masses_by_direction_mₑ": {"in the ab plane": 0.073, "along c": 0.071}, "electron_density_of_states_mass_mₑ": 0.068, "effective_density_of_conduction_states_at_300_K_per_cm3": 4.4e+17, "conduction_bottom_at": "Γ", "distance_to_the_next_conduction_band_eV": 1.43, "hole_mass_mₑ": 0.62, "hole_masses_by_direction_mₑ": {"in the ab plane": 0.63, "along c": 0.6}, "hole_density_of_states_mass_mₑ": 1.5, "effective_density_of_valence_states_at_300_K_per_cm3": 4.5e+19, "valence_top_at": "Γ", "distance_to_the_next_valence_band_eV": 0.0}, "structure": {"cell": {"a": 6.484, "c": 12.825}, "sites": [["Mg", "4a", 0, 0, 0], ["Zn", "4b", 0, 0, 0.5], ["Po", "8d", 0.2681, 0.25, 0.125]], "relaxed_in": "r²SCAN+rVV10", "starting_structure": "a guess, made by putting other elements into another crystal's structure, with its cell estimated from like compounds, by learned potentials and a fit to DFT's volumes"}, "ground_state": {"method": "r²SCAN+rVV10", "program": "dft", "energy_above_hull_meV_per_atom": 15, "magnetic_order": "none"}, "notes_on_the_results": {"notes": ["Spin–orbit coupling, which is left out, takes much of HSE06's gap, so the real masses may be far from these, and even several times lighter.", "Spin–orbit coupling may invert these bands, which would make these masses false."]}, "run_times": {"this_property": ["r²SCAN+rVV10 single point with band energies (8 atoms, 5×5×5 k-mesh, bands at 27 k-points): 81 s on 4 vCPUs (Intel Xeon).", "r²SCAN+rVV10 single point with band energies, 5 runs (8 atoms, 5×5×5 k-mesh): from 41 s (bands at 125 k-points) to 1.8 min (bands at 320 k-points) on 16 vCPUs (Intel Xeon), summing to 6.3 min.", "BoltzTraP2, band interpolation and Boltzmann transport (8 atoms, 4 bands, 635 irreducible k-points): 10 s on 4 vCPUs (AMD EPYC).", "Together these used 1.8 vCPU-hours."]}}